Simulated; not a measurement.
{"formula": "Cr5Rh6Al", "space_group": "Immm", "property": "altermagnetism and spin splitting", "method": {"name": "r²SCAN", "program": "dft", "known_error": "Its classing of a given order agreed with a second analysis for all 137 antiferromagnets in our tests, so it is as sure as the calculated order and structure."}, "notes": ["The remaining notes are on the crystal's structure and ground state.", "r²SCAN puts the magnetic metals Cr, Fe and Co too low in energy beside many of their compounds, so one that has been made can seem unstable, most of all where that element is among its competing phases.", "r²SCAN can give a metal moments that are too large, or that the real one lacks, and can choose the wrong order.", "r²SCAN's large moments on Cr made several metals' volumes over 5% too large in our tests."], "values": {"is_altermagnet": false, "largest_spin_moment_within_a_sphere_μB": 2.91}, "structure": {"cell": {"a": 3.974, "b": 6.937, "c": 11.827}, "sites": [["Cr", "2a", 0, 0, 0], ["Cr", "4i", 0, 0, 0.3188], ["Cr", "4j", 0.5, 0, 0.154], ["Rh", "4h", 0, 0.2244, 0.5], ["Rh", "8l", 0, 0.2632, 0.1666], ["Al", "2d", 0.5, 0, 0.5]], "relaxed_in": "r²SCAN", "starting_structure": "a calculated one from the Alexandria database"}, "ground_state": {"method": "r²SCAN", "program": "dft", "energy_above_hull_meV_per_atom": 35, "magnetic_order": "antiferromagnetic"}, "notes_on_the_results": {"notes": ["In the calculated order, spins are opposed in all of the Cr1–Cr3 pairs at 2.70 Å and in all of the Cr2–Cr3 pairs at 2.78 Å. An element's sites are numbered as they come in the structure. The real crystal's pattern can be another.", "It isn't an altermagnet, since a translation takes one spin's atoms to the other's, which makes the two spins' bands the same at every k-point. None of the orders that were searched is one."]}}